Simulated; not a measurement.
{"material": "amorphous SiO₂/largely crystalline HfO₂ with an oxide layer of 75% Al and 25% Gd", "family": "dipole layers between amorphous silica and largely crystalline hafnia", "design": {"dopant": "Al", "codopant": "Gd", "share": 25}, "added_cations_1e14_per_cm2": {"Al": 5.44, "Gd": 1.81}, "method": "Learned potentials made this structure. NEP89 quenched the two films, and PET-MAD relaxed them, and then, with every mass set to 25 u, melted the middle of the stack at 5000 K, held it at 3200 K for 4.5 ps, cooled it to 1400 K in 9 ps and then to 100 K, and relaxed it. r²SCAN in VASP at 420 eV (PAW, Γ point, dipole correction) then relaxed it for up to 12 steps, towards 0.12 eV/Å. Atoms tagged 0 stayed where the potentials put them, and those tagged 2 moved as one body. A threshold shift is the vacuum step of a blank, which is the same stack with a layer of HfO₂, less this stack's. The learned potential is poor for open 4f shells, so it melted Y in place of Gd, and only the DFT relaxation tells the two apart. There Gd is trivalent, with its 4f electrons held in the core, so their levels are left out of the gap. Our DFT code has no PAW file of Eu, Gd or Yb with 4f in the core, so VASP calculated these cells. The undoped ones are our DFT code's.", "check_against_measurements": "This method missed its check: for six elements, differences between mean shifts were 0.32 V off, where 0.25 was allowed and predicting no change gives 0.44. That supports a large change's direction, and not its size. The other quantities are unchecked. Measured with Al alone, in other stacks: +40 mV for each 10¹⁴/cm² (Suarez-Segovia et al., IEEE Electron Device Letters), and +0.12 V for 0.56 nm of its oxide (Zheng et al., IEEE Transactions on Electron Devices, 2022). Measured with Gd alone, in other stacks: about −0.35 V from a cap of unknown dose, though +0.11 V without the gate's silicon overlayer (Caraveo-Frescas et al., Applied Physics Letters, 2012).", "limits": "There is no silicon channel, gate metal or fixed charge, and the layer was put at the interface by hand. The potentials have no explicit long-range electrostatics. PET-MAD's energies favour large dipoles more than r²SCAN's do, so it probably exaggerates differences between layers. The slab's free faces can set its gap. The melt's height is fixed by an assumed volume for each oxide, which the added thickness mostly repeats.", "note": "This is one small glass. Its step scatters from glass to glass by 0.6 to 1.2 V, depending on the layer, so only the mean of many is a prediction. A state's shares are of its weight inside VASP's PAW spheres, and another division would give other shares.", "zero_of_the_shifts": "The blank only adds HfO₂ to HfO₂, which should shift nothing, yet its vacuum step lies 0.26 ± 0.05 V from that of the stack with no layer, for an unknown cause. So the zero of these shifts is unsure by about that much, and those from the blank were mostly more negative than the measured ones. This layer's mean shift is negative from the blank and positive from the stack with no layer, so the calculation doesn't show which way it moves a threshold.", "threshold_shift_of_all_cells_V": {"mean": -0.094, "standard_error": 0.076, "cells": 127, "mean_from_the_stack_with_no_layer": 0.171}, "r2SCAN": {"vacuum_step_hafnia_less_silica_eV": -1.011, "slab_gap_eV": 4.497, "highest_filled_state_shares": {"O": 0.95, "Si": 0.0, "Hf": 0.05, "Al": 0.0, "Gd": 0.0}, "lowest_empty_state_shares": {"O": 0.15, "Si": 0.0, "Hf": 0.84, "Al": 0.0, "Gd": 0.0}, "threshold_shift_V": -0.533, "largest_force_left_eV_per_angstrom": 0.106, "dopants": {"Al": {"effective_coordination_number": 4.07, "oxygen_bond_angstrom": 1.775, "share_of_its_oxygens_on_Si": 0.33, "share_of_its_oxygens_on_Hf": 0.71}, "Gd": {"effective_coordination_number": 4.63, "oxygen_bond_angstrom": 2.278, "share_of_its_oxygens_on_Si": 0.5, "share_of_its_oxygens_on_Hf": 0.7}}, "Si_O_Si_bridges": 41, "oxygens_on_one_Si": 14, "O_O_bonds": 0}, "structure_from_the_learned_potentials": {"cell_angstrom": [10.5, 10.5, 29.0], "elements": "O Si Si Si O O O Si O O O O O O O Si O O Si Si O O Si O O Si O O Si O Si O Si O Si O O O Si O O O O O Si Si O O O Si O O O O Si O O Si O O O O O Si O Si O Si Si Si O O O O O Hf O Hf O O Hf Hf Hf Hf Hf O O O Hf O O O O Hf O Hf O O O O O O O O O O O O O Hf O Hf Hf O Hf Hf O O O O Hf Hf O O O Hf O O Hf O Hf Hf Hf O O O Hf O O O O Hf O O O O Al O Al O O Al O Al Al O Al Gd Gd O O O O O", "tags": "11101010011010101100010010001110100001111110111101101010100001010011101011112111111121212122222122121222122212212221111121112221112222112212212111111111111111111111", "positions_angstrom": [[1.36, 6.28, 13.38], [7.371, 9.92, 10.33], [2.816, 8.352, 10.902], [6.634, 8.382, 7.617], [4.91, 5.621, 13.279], [3.826, 2.789, 8.932], [7.709, 8.892, 11.554], [9.465, 2.589, 8.385], [0.504, 2.255, 7.921], [10.446, 4.212, 12.259], [1.804, 5.176, 8.905], [0.215, 10.23, 7.878], [3.57, 9.679, 10.478], [9.564, 5.928, 6.197], [6.208, 0.458, 10.701], [0.152, 10.073, 6.243], [7.031, 2.015, 18.242], [6.084, 3.912, 11.683], [8.408, 1.641, 5.948], [4.251, 2.934, 7.392], [5.741, 6.997, 7.619], [7.238, 4.469, 14.038], [5.97, 5.375, 7.54], [7.142, 5.053, 6.476], [6.059, 6.413, 11.026], [5.689, 0.572, 6.21], [8.088, 7.968, 7.074], [10.138, 7.206, 8.508], [10.152, 0.442, 11.085], [1.744, 3.257, 10.577], [5.686, 4.931, 10.453], [8.391, 1.663, 7.583], [2.815, 4.046, 9.652], [6.766, 9.087, 9.059], [2.854, 0.858, 6.256], [1.548, 0.157, 5.584], [4.211, 0.313, 5.54], [0.96, 0.537, 10.075], [0.99, 6.581, 9.349], [4.892, 3.148, 14.096], [4.043, 4.887, 10.305], [9.608, 7.501, 12.891], [9.603, 2.823, 9.991], [4.683, 4.481, 7.093], [0.567, 7.164, 12.245], [5.276, 6.946, 12.352], [4.779, 2.289, 16.921], [8.807, 0.228, 10.149], [3.076, 2.492, 6.331], [5.819, 4.248, 13.288], [10.466, 1.732, 12.018], [6.43, 4.784, 8.976], [0.364, 6.377, 10.834], [9.149, 4.119, 7.988], [2.277, 0.202, 15.726], [2.651, 0.53, 7.866], [2.218, 7.654, 9.538], [9.586, 7.378, 6.974], [9.504, 0.503, 5.549], [8.792, 3.213, 5.549], [6.974, 1.133, 5.359], [3.863, 1.585, 12.032], [6.045, 9.573, 6.704], [8.29, 4.234, 15.277], [5.433, 1.809, 7.247], [8.686, 4.574, 6.494], [9.967, 9.907, 12.303], [8.786, 8.903, 12.768], [0.214, 3.091, 11.173], [1.196, 0.878, 8.5], [8.219, 9.442, 14.221], [10.424, 8.464, 6.077], [6.838, 0.001, 16.417], [4.921, 7.917, 15.908], [1.352, 2.498, 19.906], [8.318, 6.358, 18.114], [10.098, 1.268, 21.826], [2.949, 3.84, 19.489], [4.81, 7.994, 19.915], [10.348, 5.104, 17.798], [6.152, 9.179, 14.909], [10.129, 3.917, 19.518], [9.999, 9.127, 19.451], [6.598, 8.984, 19.505], [6.598, 5.047, 23.214], [1.281, 5.084, 19.864], [4.849, 8.999, 23.578], [4.788, 2.954, 19.929], [4.849, 7.631, 22.108], [9.882, 2.48, 18.094], [3.094, 3.797, 21.628], [6.598, 6.515, 21.82], [10.101, 3.796, 21.631], [10.097, 5.046, 23.217], [3.096, 1.268, 21.823], [3.59, 3.428, 15.936], [4.845, 3.75, 23.579], [1.35, 8.996, 23.58], [6.759, 7.719, 17.896], [10.097, 6.516, 21.824], [3.38, 5.588, 18.683], [1.35, 3.749, 23.591], [1.347, 0.938, 23.641], [8.348, 0.942, 23.64], [5.251, 0.088, 14.024], [8.344, 6.194, 23.638], [6.605, 3.794, 21.631], [4.849, 0.94, 23.633], [1.734, 4.02, 14.969], [4.848, 2.381, 22.107], [6.605, 9.044, 21.625], [1.072, 1.296, 18.055], [1.347, 7.63, 22.105], [1.347, 6.192, 23.638], [8.348, 7.633, 22.106], [1.446, 6.57, 18.442], [8.436, 2.644, 15.494], [8.331, 7.787, 19.976], [8.465, 2.566, 20.105], [1.358, 7.923, 19.956], [10.098, 10.293, 23.211], [3.204, 9.341, 19.219], [1.324, 10.324, 19.424], [7.91, 5.244, 16.492], [3.1, 6.516, 21.824], [6.6, 10.296, 23.21], [10.1, 9.045, 21.624], [6.099, 5.269, 18.505], [6.661, 3.662, 19.478], [8.153, 10.316, 19.688], [1.347, 2.383, 22.114], [8.35, 2.385, 22.112], [3.097, 10.292, 23.21], [8.353, 3.75, 23.589], [3.059, 7.933, 17.877], [1.553, 6.294, 16.386], [3.097, 5.045, 23.215], [6.602, 1.267, 21.82], [5.128, 10.314, 18.743], [4.85, 6.193, 23.641], [8.351, 8.999, 23.581], [4.855, 6.623, 17.621], [3.097, 9.044, 21.623], [4.206, 5.333, 16.162], [3.829, 7.497, 11.872], [3.052, 1.442, 14.946], [0.656, 4.68, 13.722], [0.754, 0.827, 15.953], [4.528, 0.492, 10.958], [2.37, 9.267, 15.049], [6.041, 7.936, 13.319], [5.784, 0.998, 17.493], [10.02, 7.64, 18.077], [8.577, 1.32, 18.811], [0.684, 4.758, 16.271], [2.752, 0.206, 17.339], [4.29, 1.477, 13.671], [8.975, 0.627, 15.72], [2.95, 7.202, 14.999], [2.186, 3.222, 17.535], [9.72, 0.098, 17.9], [9.866, 4.776, 14.971], [8.4, 4.999, 19.564], [1.524, 8.438, 11.907]]}, "structure_after_r2SCAN": {"cell_angstrom": [10.5, 10.5, 29.0], "elements": "O Si Si Si O O O Si O O O O O O O Si O O Si Si O O Si O O Si O O Si O Si O Si O Si O O O Si O O O O O Si Si O O O Si O O O O Si O O Si O O O O O Si O Si O Si Si Si O O O O O Hf O Hf O O Hf Hf Hf Hf Hf O O O Hf O O O O Hf O Hf O O O O O O O O O O O O O Hf O Hf Hf O Hf Hf O O O O Hf Hf O O O Hf O O Hf O Hf Hf Hf O O O Hf O O O O Hf O O O O Al O Al O O Al O Al Al O Al Gd Gd O O O O O", "tags": "11101010011010101100010010001110100001111110111101101010100001010011101011112111111121212122222122121222122212212221111121112221112222112212212111111111111111111111", "positions_angstrom": [[1.236, 6.358, 13.301], [7.346, 9.984, 10.288], [2.764, 8.377, 10.819], [6.634, 8.382, 7.617], [4.834, 5.601, 13.182], [3.826, 2.789, 8.932], [7.592, 8.989, 11.55], [9.465, 2.589, 8.385], [0.504, 2.255, 7.921], [10.352, 4.257, 12.194], [1.798, 5.155, 8.817], [0.215, 10.23, 7.878], [3.576, 9.678, 10.417], [9.564, 5.928, 6.197], [6.186, 0.558, 10.56], [0.152, 10.073, 6.243], [6.87, 2.036, 18.05], [6.044, 3.909, 11.602], [8.408, 1.641, 5.948], [4.251, 2.934, 7.392], [5.741, 6.997, 7.619], [7.219, 4.528, 13.881], [5.97, 5.375, 7.54], [7.142, 5.053, 6.476], [5.974, 6.449, 10.973], [5.689, 0.572, 6.21], [8.088, 7.968, 7.074], [10.138, 7.206, 8.508], [10.149, 0.454, 11.098], [1.712, 3.293, 10.554], [5.644, 4.955, 10.411], [8.391, 1.663, 7.583], [2.791, 4.049, 9.618], [6.766, 9.087, 9.059], [2.854, 0.858, 6.256], [1.548, 0.157, 5.584], [4.211, 0.313, 5.54], [0.956, 0.529, 10.075], [1.005, 6.56, 9.279], [4.88, 3.143, 14.004], [4.004, 4.918, 10.249], [9.504, 7.513, 12.71], [9.58, 2.806, 9.986], [4.683, 4.481, 7.093], [0.491, 7.205, 12.125], [5.167, 6.956, 12.293], [4.566, 2.343, 16.854], [8.82, 0.225, 10.136], [3.076, 2.492, 6.331], [5.785, 4.26, 13.193], [10.493, 1.753, 12.011], [6.43, 4.784, 8.976], [0.395, 6.34, 10.759], [9.149, 4.119, 7.988], [2.167, 0.26, 15.54], [2.651, 0.53, 7.866], [2.226, 7.642, 9.452], [9.586, 7.378, 6.974], [9.504, 0.503, 5.549], [8.792, 3.213, 5.549], [6.974, 1.133, 5.359], [3.835, 1.625, 11.907], [6.045, 9.573, 6.704], [8.226, 4.222, 15.147], [5.433, 1.809, 7.247], [8.686, 4.574, 6.494], [9.864, 9.979, 12.363], [8.692, 8.917, 12.726], [0.186, 3.116, 11.158], [1.196, 0.878, 8.5], [8.114, 9.353, 14.198], [10.424, 8.464, 6.077], [6.692, 0.011, 16.321], [4.788, 7.977, 15.833], [1.236, 2.491, 19.644], [8.211, 6.359, 17.931], [9.944, 1.27, 21.579], [2.813, 3.862, 19.275], [4.674, 7.973, 19.641], [10.203, 5.112, 17.636], [6.045, 9.177, 14.843], [9.976, 3.912, 19.295], [9.866, 9.116, 19.236], [6.466, 8.994, 19.268], [6.444, 5.049, 22.968], [1.143, 5.06, 19.665], [4.695, 9.001, 23.332], [4.638, 2.971, 19.719], [4.695, 7.633, 21.862], [9.734, 2.469, 17.871], [2.939, 3.798, 21.382], [6.443, 6.516, 21.573], [9.947, 3.798, 21.385], [9.943, 5.047, 22.971], [2.941, 1.269, 21.577], [3.53, 3.496, 15.719], [4.691, 3.751, 23.333], [1.196, 8.997, 23.334], [6.66, 7.726, 17.689], [9.942, 6.517, 21.578], [3.254, 5.618, 18.543], [1.196, 3.75, 23.345], [1.193, 0.94, 23.394], [8.193, 0.944, 23.393], [5.193, 0.099, 13.922], [8.19, 6.195, 23.392], [6.45, 3.796, 21.385], [4.694, 0.942, 23.386], [1.765, 4.065, 14.736], [4.694, 2.383, 21.861], [6.451, 9.046, 21.379], [0.914, 1.28, 17.871], [1.193, 7.632, 21.859], [1.192, 6.194, 23.392], [8.194, 7.634, 21.86], [1.3, 6.551, 18.255], [8.23, 2.624, 15.327], [8.188, 7.788, 19.755], [8.324, 2.565, 19.877], [1.187, 7.918, 19.747], [9.944, 10.294, 22.965], [3.054, 9.343, 18.994], [1.181, 10.306, 19.215], [7.804, 5.243, 16.33], [2.945, 6.518, 21.577], [6.446, 10.297, 22.964], [9.946, 9.046, 21.378], [5.969, 5.289, 18.322], [6.515, 3.676, 19.261], [8.004, 10.314, 19.443], [1.193, 2.385, 21.868], [8.196, 2.387, 21.866], [2.943, 10.294, 22.964], [8.199, 3.752, 23.343], [2.864, 7.946, 17.662], [1.441, 6.212, 16.25], [2.942, 5.046, 22.969], [6.447, 1.268, 21.574], [4.961, 10.318, 18.565], [4.695, 6.194, 23.395], [8.197, 9.0, 23.335], [4.735, 6.666, 17.509], [2.943, 9.046, 21.377], [4.119, 5.372, 16.041], [3.705, 7.5, 11.839], [2.986, 1.478, 14.788], [0.578, 4.744, 13.642], [0.657, 0.908, 15.767], [4.511, 0.526, 10.849], [2.214, 9.325, 14.864], [5.914, 7.943, 13.267], [5.6, 1.031, 17.342], [9.89, 7.645, 17.872], [8.419, 1.326, 18.587], [0.723, 4.569, 16.225], [2.616, 0.239, 17.165], [4.243, 1.484, 13.548], [8.886, 0.629, 15.533], [2.825, 7.232, 14.906], [1.933, 3.392, 17.239], [9.614, 0.097, 17.713], [9.844, 4.631, 14.925], [8.255, 4.985, 19.358], [1.412, 8.502, 11.748]]}, "run_times": ["melt and quench of 2 cells with the learned potential PET-MAD, 64 runs (164 atoms): 2,095 to 5,584 s each on 4 vCPUs (AMD EPYC, Intel Xeon).", "r²SCAN relaxation in VASP, 128 runs (164 atoms): 663 to 18,390 s each on 16 vCPUs (AMD EPYC, Intel Xeon).", "HSE06 single point in VASP, 4 runs (164 atoms): 1,049 to 1,639 s each on 16 vCPUs (AMD EPYC, Intel Xeon)."]}